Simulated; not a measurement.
{"formula": "Zn2InCr3S8", "space_group": "R-3m", "property": "dielectric response", "method": {"name": "r²SCAN finite displacements for the vibrations and the Born charges, by forces and Berry phases, and HSE06 perturbation theory for the electronic permittivity, at 0 K, in its magnetic order", "program": "dft", "known_error": "In our tests of this method on magnetic insulators in which HSE06 gave a value, most of them with a U, the electronic permittivity was typically 5% from the measured one (12 crystals, whose mean errors reached 10%), and the static one typically 7% (15, many measured at room temperature, whose mean errors reached 21%)."}, "notes": ["The indices and the reflectance, at normal incidence, hold well below the gap and above the vibrations, and the polarisability is by Clausius and Mossotti's relation. A single permittivity is a mean over directions, and the single index and the reflectance follow from the mean electronic permittivity. The principal indices are listed lowest first, and the birefringence is their spread.", "Tensors have x along a and y in the plane of a and b, and a Born tensor is that of the atom at its site's listed position, with a row for each direction of the field. An element's sites are numbered in the structure's order.", "The listed frequencies are harmonic, at Γ and transverse, with each degenerate set given once. Stability away from Γ wasn't calculated.", "The remaining notes are on the crystal's structure and ground state.", "r²SCAN can choose the wrong magnetic order, or give one to a crystal that really has none."], "caution": "Some of these results are doubtful; see the notes after them.", "values": {"static_permittivity": 10.9, "electronic_permittivity": 7.13, "ionic_permittivity": 3.82, "refractive_index": 2.67, "principal_refractive_indices": [2.621, 2.694, 2.694], "birefringence": 0.073, "reflectance_below_the_gap": 0.207, "electronic_polarisability_Å3_per_formula_unit": 42.2, "static_permittivity_tensor": [[11.1, 0, 0], [0, 11.1, 0], [0, 0, 10.7]], "electronic_permittivity_tensor": [[7.26, 0, 0], [0, 7.26, 0], [0, 0, 6.87]], "born_charges_e": [{"site": "Zn", "mean": 2.34, "tensor": [[2.17, 0, 0], [0, 2.17, 0], [0, 0, 2.68]]}, {"site": "In", "mean": 3.32, "tensor": [[2.6, 0, 0], [0, 2.6, 0], [0, 0, 4.77]]}, {"site": "Cr", "mean": 2.21, "tensor": [[2.13, 0, 0], [0, 3.11, -0.33], [0, -0.27, 1.4]]}, {"site": "S1", "mean": -1.77, "tensor": [[-1.67, 0, 0], [0, -1.67, 0], [0, 0, -1.98]]}, {"site": "S2", "mean": -1.85, "tensor": [[-1.93, 0.04, 0.4], [0.04, -1.88, -0.23], [0.3, -0.17, -1.73]]}], "infrared_active_frequencies_cm-1": [88, 92, 124, 178, 208, 242, 265, 280, 300, 316, 317, 337, 356, 378], "permittivity_that_each_adds": [0.5, 0.03, 0.27, 0.01, 0.76, 0.09, 0.09, 0.03, 0.18, 0.18, 1.15, 0.18, 0.3, 0.05], "other_optical_frequencies_cm-1": [120, 132, 137, 227, 238, 241, 277, 280, 295, 326, 332, 380], "highest_polar_longitudinal_frequency_cm-1": 387}, "structure": {"cell": {"a": 7.165, "c": 17.744}, "sites": [["Zn", "6c", 0, 0, 0.3758], ["In", "3a", 0, 0, 0], ["Cr", "9d", 0.5, 0, 0.5], ["S", "6c", 0, 0, 0.2409], ["S", "18h", 0.1593, 0.8407, 0.0922]], "relaxed_in": "r²SCAN", "starting_structure": "a calculated one, made by putting other elements into a structure from the Materials Project or the Crystallography Open Database and relaxing it with the learned potential PET-OMat"}, "ground_state": {"method": "r²SCAN", "program": "dft", "energy_above_hull_meV_per_atom": 22, "magnetic_order": "antiferromagnetic"}, "notes_on_the_results": {"notes": ["Those differ slightly, which adds to the error of any difference between the runs, and can by itself fail a check.", "Perturbation theory here doesn't take r²SCAN with spin, so the electronic permittivity is HSE06's, on the same structure. The field's k-mesh was a little too coarse. So HSE06's response is corrected by half of the change that PBEsol+U shows from that mesh to a converged one, since HSE06's electronic permittivity changed by about that share in our tests. Uncorrected, the mean electronic permittivity is 7.04.", "Of the 3.82 that the ions add to the mean permittivity, 1.15 comes from the vibration at 317 cm⁻¹ (kinetic energy 51% S and 49% Cr), 0.76 from that at 208 cm⁻¹ (33% Zn, 25% In, 22% Cr and 20% S) and 0.50 from that at 88 cm⁻¹ (61% In, 21% S and 19% Cr). The polar vibrations' mean frequency, weighted by what each adds and taken over inverse squares, is 174 cm⁻¹.", "The lowest optical vibration's kinetic energy is 61% In, 21% S and 19% Cr, and the highest one's 99% S.", "The structure's symmetry forbids piezoelectricity.", "For comparison, the crystal was relaxed again and calculated wholly in PBEsol, with a U of 2.8 eV on Cr. Its volume there is 1.6% smaller. Its gap on the k-mesh is then 1.35 eV. That gives a mean electronic permittivity of 8.92 and a static one of 12.3, with the lowest vibration at 81 cm⁻¹. That relaxation, and any run in PBEsol with phonons or Berry phases, count in this record's times, but not in its values.", "The remaining notes are on the crystal's structure and ground state.", "Without a U, the gap in r²SCAN of a compound with moments on an open d shell can be several times too narrow."]}, "run_times": {"this_property": ["r²SCAN finite-difference Γ-point phonons with their ground state (28 atoms, 32 k-points, spin-polarised): 3.9 min on 16 vCPUs (AMD EPYC).", "r²SCAN single point with Berry-phase polarisation, 12 runs (28 atoms, 4×4×4 k-mesh, spin-polarised): 13 to 68 s each on 16 vCPUs (AMD EPYC), summing to 7.2 min.", "HSE06 single point (28 atoms, 16 k-points, spin-polarised): 39 s on 16 vCPUs (AMD EPYC).", "HSE06 DFPT permittivity and Born charges with their ground state (28 atoms, 16 k-points, spin-polarised): 23 min on 32 vCPUs (AMD EPYC).", "PBEsol+U single point (28 atoms, 25 k-points, spin-polarised): 16 s on 4 vCPUs (AMD EPYC).", "PBEsol+U single point, 2 runs (28 atoms, 108 k-points, spin-polarised): 12 to 13 s each on 16 vCPUs (AMD EPYC).", "PBEsol+U single point with band energies, 4 runs (28 atoms, 108 k-points, spin-polarised): from 20 s (bands at 27 k-points) to 26 s (bands at 35 k-points) on 16 vCPUs (AMD EPYC), summing to 91 s.", "PBEsol+U DFPT permittivity and Born charges with their ground state (28 atoms, 16 k-points, spin-polarised): 1.8 min on 16 vCPUs (AMD EPYC).", "PBEsol+U DFPT permittivity and Born charges with their ground state (28 atoms, 49 k-points, further k-points of its own for the field's response, spin-polarised): 71 s on 16 vCPUs (AMD EPYC).", "PBEsol+U relaxation (28 atoms, 25 k-points, spin-polarised, 5 steps): 12 s on 16 vCPUs (AMD EPYC).", "PBEsol+U DFPT Γ-point phonons, permittivity and Born charges with their ground state (28 atoms, 32 k-points, further k-points of its own for the field's response, spin-polarised): 3.1 min on 16 vCPUs (AMD EPYC).", "Together these used 18 vCPU-hours."]}}